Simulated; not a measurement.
{"formula": "KScSnF6", "space_group": "P3", "property": "electric field gradients and quadrupole couplings", "method": {"name": "r²SCAN", "program": "dft", "known_error": "In our tests on 74 crystals, 83 quadrupole couplings of various elements lay typically 10% from the measured ones, and within 25% four times in five, though small ones can be far off."}, "notes": ["The gradients are for atoms at rest. Vzz is the tensor's principal value of largest size. A coupling is the size of eQVzz/h, for the isotope's tabulated quadrupole moment Q (Stone, IAEA, INDC(NDS)-0833, 2021). A site's number counts its element's sites in the structure's order.", "Spin–orbit coupling is left out, which can move the gradients at and beside Sn. In our tests it moved some heavy elements' by next to nothing, and Bi's in Bi₂Se₃ by over half.", "The remaining notes are on the crystal's structure and ground state.", "The gap of a halide in r²SCAN is typically 25 to 35% too narrow, by our tests."], "structure": {"cell": {"a": 5.938, "c": 4.707}, "sites": [["K", "1a", 0, 0, 0], ["Sc", "1b", "1/3", "2/3", 0.3819], ["Sn", "1c", "2/3", "1/3", 0.4774], ["F", "3d", 0.1064, 0.7601, 0.5955], ["F", "3d", 0.4526, 0.0156, 0.1655]], "relaxed_in": "r²SCAN", "starting_structure": "a calculated one from the Alexandria database"}, "values": {"sites": {"K": {"Vzz_1e21_V_per_m2": -0.27, "asymmetry": 0.0, "isotope": "39K", "quadrupole_coupling_size_MHz": 0.396, "highest_NQR_line_MHz": 0.198}, "Sc": {"Vzz_1e21_V_per_m2": 4.03, "asymmetry": 0.0, "Vzz_axis": "along c", "isotope": "45Sc", "quadrupole_coupling_size_MHz": 21.5, "highest_NQR_line_MHz": 4.6}, "Sn": {"Vzz_1e21_V_per_m2": -12.9, "asymmetry": 0.0}, "F1": {"Vzz_1e21_V_per_m2": -2.09, "asymmetry": 0.67}, "F2": {"Vzz_1e21_V_per_m2": 5.43, "asymmetry": 0.39}}}, "ground_state": {"method": "r²SCAN", "program": "dft", "energy_above_hull_meV_per_atom": 76, "magnetic_order": "none"}, "run_times": {"this_property": ["r²SCAN single point with electric field gradients (9 atoms, 324 k-points): 21 s on 4 vCPUs (Intel Xeon)."]}}